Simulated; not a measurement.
{"formula": "Lu2SiO5", "space_group": "C2/c", "property": "point defect", "of": {"defect": "Zr on Lu's site", "site": ["Lu", "8f", 0.1408, 0.1225, 0.8371]}, "method": {"name": "HSE06 supercell at one k-point, with the atoms held where r²SCAN left them after a search in PBEsol, and corrected for its size", "program": "VASP 6.6.1, with our DFT code for the band gap and the permittivities, and pydefect 0.10.1 for the correction"}, "notes": ["Where Zr has a partly filled d or f shell, its levels are less sure, since its structures and spins come from semilocal functionals, and a hybrid too can misplace such a shell.", "Each charge's spin was chosen at a k-point that splits degenerate levels, and in PBEsol unless another came close there, so a higher one may be the true one. Only the nearest neighbours are listed, so longer bonds may be left out.", "The remaining notes are on the crystal's structure and ground state.", "The gap in r²SCAN is typically 20 to 30% too narrow, by our tests."], "caution": "Some of these results are doubtful; see the notes after them.", "values": {"host_band_gap_eV": 6.25, "stable_charges": [1, 0, -1], "transition_levels": [{"charges": "+1/0", "above_valence_band_eV": 5.36, "below_conduction_band_eV": 0.89}, {"charges": "0/-1", "above_valence_band_eV": 6.19, "below_conduction_band_eV": 0.06}]}, "structure": {"cell": {"a": 14.256, "b": 6.641, "c": 10.225, "beta": 122.16}, "sites": [["Lu", "8f", 0.0371, 0.2438, 0.4675], ["Lu", "8f", 0.1408, 0.1225, 0.8371], ["Si", "8f", 0.1823, 0.4076, 0.3067], ["O", "8f", 0.0177, 0.0969, 0.8976], ["O", "8f", 0.0889, 0.4918, 0.1367], ["O", "8f", 0.1203, 0.2108, 0.325], ["O", "8f", 0.2018, 0.1502, 0.6769], ["O", "8f", 0.202, 0.4281, 0.9367]], "relaxed_in": "r²SCAN", "starting_structure": "a measured one from the Crystallography Open Database"}, "ground_state": {"method": "r²SCAN", "program": "our DFT code", "energy_above_hull_meV_per_atom": 0, "magnetic_order": "none"}, "notes_on_the_results": {"notes": ["Charges from +1 to −1 were calculated, in a supercell of 96 atoms whose images lie 10.2 Å apart. There, at one mean-value k-point, away from Γ, VASP relaxed 13 defect structures with PBEsol, and then, with r²SCAN, the best at each charge that the defect held. A relaxation stops, often at its first step in the second functional, once it is predicted to gain under 4 meV more in the first or 8 meV in the second, and that gain is counted. One that runs out of steps may have up to 50 meV left. The size correction (after Kumagai and Oba) uses a static permittivity of 9.4 to 12.2 by axis. Of two sites it is on the one that is lowest at a charge of +1, by 0.18 eV in PBEsol. Its other charges were started only there, and on another site its levels may differ.", "VASP then ran HSE06 on three of the defect's structures and on the perfect cell, with the atoms held. Those are the states that were stable in r²SCAN or might become so, with any other spin that lay lowest in PBEsol but that neither of the two could hold, and the hybrid hasn't tested any other charge. The valence-band top is the perfect cell's highest level, moved by r²SCAN's step from its k-point to the true top, and the gap of 6.3 eV is HSE06's by our DFT code.", "As the Fermi level rises through the gap, the defect's charge goes from +1 to 0, then −1. (+1/0) lies 5.36 eV above the valence-band top and 0.89 eV below the conduction-band bottom. (0/−1) lies 6.19 eV above the valence-band top and 0.06 eV below the conduction-band bottom.", "Counting from the valence-band top, the study from r²SCAN's energies, in the same gap, has (+1/0) at 5.29 eV; (0/−1) at 6.11 eV.", "At a charge of +1, it has 6 O at 2.03 to 2.16 Å, where Lu had 6 O at 2.16 to 2.26 Å. At a charge of 0, with one unpaired electron and 88% of the atoms' spin on one Zr, it has 6 O at 2.15 to 2.28 Å, where Lu had 6 O at 2.16 to 2.26 Å. At a charge of −1, with two unpaired electrons and 74% of the atoms' spin on one Zr, it has 6 O at 2.15 to 2.33 Å, where Lu had 6 O at 2.16 to 2.26 Å.", "The level (0/−1) lies so near the conduction-band bottom that the charge −1 may not be stable. HSE06 often makes so wide a gap too narrow, by a few tenths of an eV or, in the widest, by over 2 eV, so levels may lie further from one edge or both than is given, and one just inside the true gap may be missed.", "The remaining notes are on the crystal's structure and ground state.", "An estimate puts this formula's other structure higher. It rests on a stored DFT result in our DFT code's r²SCAN."], "on_the_method": {"known_error": "Twenty donors' levels were 0.13 eV from measured ones on average, but the eight deeper than 0.1 eV were 0.3 off and the worst 1.2."}}, "run_times": {"this_property": ["Our DFT code, r²SCAN single point (32 atoms, 30 k-points): 24 s on 4 vCPUs (AMD EPYC).", "Our DFT code, HSE06 single point (32 atoms, 16 k-points): 1.9 min on 16 vCPUs (AMD EPYC).", "Our DFT code, r²SCAN single point with band energies (32 atoms, 60 k-points, bands at 4 k-points): 16 s on 16 vCPUs (AMD EPYC).", "Our DFT code, r²SCAN DFPT Γ-point phonons, permittivity and Born charges with their ground state (32 atoms, 30 k-points, further k-points of its own for the field's response): 1.9 min on 16 vCPUs (AMD EPYC).", "pydefect, finite-size charge corrections, 14 runs: 2 to 4 s each on 4 vCPUs, summing to 38 s.", "Its runs, timed or not, include those on the perfect crystal, and the semilocal search for the defect's structures."]}}